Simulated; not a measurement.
{"formula": "YMg4Cu2", "space_group": "Cmmm", "property": "optical response and colour of a metal", "method": {"name": "r²SCAN", "program": "dft", "known_error": "In our tests on 21 metals, its reflectance near 633 nm missed the measured one by 4 percentage points in the median, but by 19 to 28 in copper, TiN and AuAl₂, and in an earlier test by 38 in VN."}, "notes": ["The spectrum is that of independent particles, without local fields or spin–orbit coupling. The free electrons' damping isn't calculated, but taken as 0.1 eV. The transitions between bands are smeared by 0.1 eV, and their lifetimes, which would smooth peaks and dips, are left out.", "A reflectance is a flat surface's at normal incidence, and the colour is that of its mirror reflection in daylight. They and ε are means over polarisations. The film is free-standing and has that mean ε, and the sunlight is AM1.5G. The sphere is far smaller than the wavelength, and a value for a range is a mean over photon energy. The dip is the lowest clear local minimum from 390 to 750 nm, and its place is only rough.", "r²SCAN puts the filled d bands of Cu too high, so any transitions from them begin too low, in a true metal by some tenths of an eV.", "The lowest plasmon is taken as the first energy at which ε₁ rises through zero with an ε₂ under 2, or under 5 if that zero is sharp. The strongest peak of energy loss can lie far higher. Over 8 eV ε₁ often grazes zero, so the plasmon can be many eV wide, and another zero could have counted. Its energy hasn't been tested against measurement."], "values": {"unscreened_plasma_energy_of_free_electrons_eV": 6.33, "least_unscreened_plasma_energy_over_polarisations_eV": 5.83, "polarisation_of_plasmon_and_onset": "along c", "lowest_plasmon_eV": 11.47, "interband_onset_eV": null, "reflectance_percent": {"450 nm": 64, "550 nm": 68, "633 nm": 70, "650 nm": 71}, "permittivity_at_633_nm": {"ε1": -12, "ε2": 14}, "dip_in_reflectance": {"wavelength_nm": 460, "reflectance_percent": 64}, "interband_ε2": {"0.5 eV": 87, "0.75 eV": 35, "1 eV": 19, "1.25 eV": 19, "1.5 eV": 15, "2 eV": 13, "3 eV": 9.9, "5 eV": 2.8}, "plasmonic_quality_−ε1/ε2_at_633_nm": 0.88, "colour_CIELAB": {"L*": 86, "a*": 2, "b*": 2, "C*": 3}, "sunlight_absorbed_by_an_opaque_piece_percent": 25, "daylight_through_a_10_nm_film_percent": 29, "width_of_hyperbolic_range_eV": 0.0, "absorption_of_a_small_sphere_in_water_um2_per_um3": {"400 to 700 nm": 17, "700 to 1350 nm": 3.8}, "mean_interband_ε2_from_800_to_2500_nm": 30}, "structure": {"cell": {"a": 4.159, "b": 16.43, "c": 4.151}, "sites": [["Y", "2a", 0, 0, 0], ["Mg", "4i", 0, 0.3259, 0], ["Mg", "4j", 0, 0.1742, 0.5], ["Cu", "4j", 0, 0.4285, 0.5]], "relaxed_in": "r²SCAN", "starting_structure": "a calculated one from the Alexandria database"}, "ground_state": {"method": "r²SCAN", "program": "dft", "energy_above_hull_meV_per_atom": 48, "magnetic_order": "none"}, "notes_on_the_results": {"notes": ["The free electrons' plasma energy is 6.33 eV (6.5 along a, 5.8 along b and 6.6 along c). The plasmon is given for light polarised along c, where the crystal conducts best. With the transitions between bands, the lowest plasmon lies at 11.47 eV, where that polarisation's ε₁ rises through zero and ε₂, with the free electrons' part, is 0.39.", "For light polarised along c, the ε₂ of the transitions between bands is already over 1 at 0.3 eV, the lowest energy that is looked at, so no onset is given. A clear window, in which it stays under 1 just above the plasmon, is looked for only where the plasmon lies under 5 eV.", "At 633 nm, by axis, ε is −14 + 11i along a, −7.9 + 19i along b and −15 + 11i along c. Depending on the polarisation, it reflects 74% along a, 62% along b and 75% along c, a contrast of 13 points.", "The absorption of a small sphere of it in water has no strong, clear peak between 0.5 and 5 eV, but rises to 177 μm² per μm³ by 5 eV. The sphere's plasmon needs ε₁ near −3.5 and a small ε₂."]}, "run_times": {"this_property": ["r²SCAN single point with independent-particle optics (7 atoms, 448 k-points, 224-point k-mesh for the optics, 94 bands, k·p interpolation between the k-points): 54 s on 4 vCPUs (AMD EPYC)."]}}